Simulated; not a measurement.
{"formula": "C8H3NOS2", "space_group": "P2_1/c", "property": "orbital make-up of the electronic states", "method": {"name": "r²SCAN+rVV10, with Löwdin's projections of the states", "program": "our DFT code", "known_error": "In our tests on 61 crystals, our DFT code and VASP agreed within 0.05 eV on a centre and 1 point on a share nine times in ten, but another choice of orbitals often changes a share by 10 to 60% of itself, and typically moves a centre by 0.1 eV, or by 0.3 for an early metal's d and 0.7 for a metal's p."}, "notes": ["Our DFT code projects the states on free atoms' orbitals, made orthogonal by Löwdin's method, and our own script averages over energy, so counts and shares are approximate.", "A shell's centre is the mean energy of the middle 80% of its filled states, over all its element's atoms, and its marks are the means around their 10% and 90% points. Its count includes its share of the bonds, so a formally empty shell has one too.", "Energies are from the valence-band top, and states are counted down to −12 eV. A shell may have gaps between its marks, so its centre is a mean and needn't be a level. Weight in a distant band can pull a mark far out, and the centre too.", "The shares of the highest filled and the lowest empty state are means over any states that are degenerate with them. Those within 0.3 eV can differ, since a flatter band nearby can outweigh that state.", "The rest of the states lies in shells that aren't named, such as most elements' outer s, or in no orbital, as between the atoms.", "The remaining notes are on the crystal's structure and ground state.", "In a crystal of molecules, the gap in r²SCAN+rVV10 was typically 35 to 45% narrower than by G₀W₀ in our tests."], "caution": "Some of these results are doubtful; see the notes after them.", "structure": {"cell": {"a": 3.779, "b": 14.75, "c": 13.547, "beta": 92.91}, "sites": [["C", "4e", 0.0344, 0.1418, 0.009], ["C", "4e", 0.1095, 0.6675, 0.4003], ["C", "4e", 0.1737, 0.7402, 0.8822], ["C", "4e", 0.181, 0.6027, 0.3286], ["C", "4e", 0.2279, 0.5639, 0.8915], ["C", "4e", 0.3069, 0.7143, 0.7917], ["C", "4e", 0.3126, 0.6301, 0.2395], ["C", "4e", 0.3766, 0.721, 0.2205], ["H", "4e", 0.1334, 0.5317, 0.3439], ["H", "4e", 0.3676, 0.5808, 0.1832], ["H", "4e", 0.4823, 0.742, 0.1512], ["O", "4e", 0.2229, 0.0145, 0.4164], ["N", "4e", 0.1582, 0.1236, 0.9351], ["S", "4e", 0.0887, 0.6555, 0.9664], ["S", "4e", 0.3738, 0.5989, 0.7753]], "relaxed_in": "r²SCAN+rVV10", "starting_structure": "a measured one from the Crystallography Open Database"}, "values": {"filled_shells": {"C 2p": {"electrons_per_atom": 2.6, "centre_eV": -5.39, "lower_mark_eV": -10.0, "upper_mark_eV": -1.7}, "H 1s": {"electrons_per_atom": 0.7, "centre_eV": -6.08, "lower_mark_eV": -10.3, "upper_mark_eV": -3.6}, "O 2p": {"electrons_per_atom": 4.5, "centre_eV": -4.18, "lower_mark_eV": -7.4, "upper_mark_eV": -1.1}, "N 2p": {"electrons_per_atom": 3.5, "centre_eV": -3.62, "lower_mark_eV": -4.6, "upper_mark_eV": -2.2}, "S 3p": {"electrons_per_atom": 3.8, "centre_eV": -3.58, "lower_mark_eV": -8.1, "upper_mark_eV": -0.8}}, "shares_within_0.3_eV_of_the_valence_band_top_percent": {"C 2p": 47, "S 3p": 38, "O 2p": 14, "the rest": 1}, "shares_within_0.3_eV_of_the_conduction_band_bottom_percent": {"C 2p": 76, "N 2p": 15, "S 3p": 2, "O 2p": 2, "the rest": 5}, "shares_of_the_highest_filled_state_percent": {"C 2p": 47, "S 3p": 39, "O 2p": 13, "the rest": 1}, "shares_of_the_lowest_empty_state_percent": {"C 2p": 75, "N 2p": 11, "S 3p": 4, "O 2p": 3, "the rest": 7}}, "ground_state": {"method": "r²SCAN+rVV10", "program": "our DFT code", "energy_above_hull_meV_per_atom": 289, "magnetic_order": "none"}, "notes_on_the_results": {"notes": ["What a shell has below the lowest energy that is counted, as in the 2s bands of N, O and F, is left out, so its count can be short. That limit may run through a band here, so the marks and centres of H 1s may depend on it."]}, "run_times": {"this_property": ["Our DFT code, r²SCAN+rVV10 single point with density of states (60 atoms, 63 k-points, 240-point k-mesh for the density of states): 2.5 min on 16 vCPUs (AMD EPYC)."]}}